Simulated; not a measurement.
{"formula": "La5AgZn4", "space_group": "P4/mmm", "property": "orbital make-up of the electronic states", "method": {"name": "r²SCAN, with Löwdin's projections of the states", "program": "our DFT code", "known_error": "In our tests on 61 crystals, our DFT code and VASP agreed within 0.05 eV on a centre and 1 point on a share nine times in ten, but another choice of orbitals often changes a share by 10 to 60% of itself, and typically moves a centre by 0.1 eV, or by 0.3 for an early metal's d and 0.7 for a metal's p."}, "notes": ["Our DFT code projects the states on free atoms' orbitals, made orthogonal by Löwdin's method, and our own script averages over energy, so counts and shares are approximate.", "A shell's centre is the mean energy of the middle 80% of its filled states, over all its element's atoms, and its marks are the means around their 10% and 90% points. Its count includes its share of the bonds, so a formally empty shell has one too.", "In our tests against measurement (in arXiv:1505.05245 and arXiv:2007.11150), r²SCAN put the d states of Zn and Cd 1.6 to 3.2 eV too high.", "Energies are from the Fermi level, and states are counted down to −12 eV, or −17 for La 5d and Zn 3d. A shell may have gaps between its marks, so its centre is a mean and needn't be a level. Weight in a distant band can pull a mark far out, and the centre too.", "Densities of states are of both spins, and are converged to about 5%, except beside narrow peaks and in dips. Those at the Fermi level are averaged over about 0.1 eV, so beside a steep edge they take in its tail.", "The rest of the states lies in shells that aren't named, such as most elements' outer s, or in no orbital, as between the atoms. Most metals' empty p shells aren't projected on, so their neighbours' counts and shares take in part of that weight.", "The d shell of La is wide enough to take in part of the neighbours' states, so its weight in the filled states and at the Fermi level can be too high.", "The f shell of La is empty in the free atom, so its count is mixed in from other states, and its weight in the filled states and at the Fermi level depends much on the projection."], "caution": "The crystal's structure or ground state is in some doubt; see the notes after the results.", "structure": {"cell": {"a": 3.772, "c": 18.76}, "sites": [["La", "1a", 0, 0, 0], ["La", "2g", 0, 0, 0.1988], ["La", "2g", 0, 0, 0.3953], ["Ag", "1d", 0.5, 0.5, 0.5], ["Zn", "2h", 0.5, 0.5, 0.1], ["Zn", "2h", 0.5, 0.5, 0.2966]], "relaxed_in": "r²SCAN", "starting_structure": "a calculated one from the Alexandria database"}, "values": {"filled_shells": {"La 5d": {"electrons_per_atom": 2.6, "centre_eV": -1.55, "lower_mark_eV": -4.4, "upper_mark_eV": -0.2}, "La 4f": {"electrons_per_atom": 0.2, "centre_eV": -1.02, "lower_mark_eV": -4.3, "upper_mark_eV": -0.1}, "Ag 4d": {"electrons_per_atom": 9.7, "centre_eV": -5.04, "lower_mark_eV": -5.3, "upper_mark_eV": -4.7}, "Zn 3d": {"electrons_per_atom": 9.9, "centre_eV": -7.15, "lower_mark_eV": -7.2, "upper_mark_eV": -7.1}}, "states_at_the_fermi_level_per_eV_per_atom": 0.92, "mean_states_per_eV_per_atom_in_ranges_from_the_fermi_level": {"−1.5 to 0 eV": 0.8, "−0.3 to 0 eV": 0.94, "0 to 0.3 eV": 0.94, "0 to 1.5 eV": 1.07}, "shares_at_the_fermi_level_percent": {"La 5d": 74, "La 4f": 7, "Zn 3d": 1, "Ag 4d": 1, "the rest": 17}, "states_at_the_fermi_level_per_eV_per_atom_of_its_element": {"La 5d": 1.37, "La 4f": 0.13, "Ag 4d": 0.072, "Zn 3d": 0.019}}, "ground_state": {"method": "r²SCAN", "program": "our DFT code", "energy_above_hull_meV_per_atom": 0, "magnetic_order": "ferrimagnetic", "kind_of_order_is_decided_in_this_method": false}, "notes_on_the_results": {"notes": ["Within 1.5 eV of the Fermi level the density of states, per eV and atom and averaged over about 0.1 eV, is highest (1.91) at +1.25 eV. Within 1.5 eV of the Fermi level it is lowest (0.46) at the lower end of that range.", "The remaining notes are on the crystal's structure and ground state.", "The magnetic order is undecided, since the lowest states are too close to rank with confidence. DFT often gives a metal weak moments that the real one lacks, so this one's may not be real."]}, "run_times": {"this_property": ["Our DFT code, r²SCAN single point with density of states, 2 runs (10 atoms, 1,156-point k-mesh for the density of states, spin-polarised): 63 s (300 k-points) and 76 s (588 k-points) on 16 vCPUs (AMD EPYC)."]}}